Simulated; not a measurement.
{"formula": "Ca3NbN3", "space_group": "Cmcm", "property": "lattice thermal conductivity", "of": {"temperature_K": 600}, "method": {"name": "the phonons' Boltzmann equation with three-phonon, four-phonon and isotope scattering, and wave-like tunnelling between branches, on forces from r²SCAN", "program": "The DFT code, phono3py 4.13 and FourPhonon 1.3, with our own scripts for the force constants", "known_error": "In our test of r²SCAN near 300 K on 7 crystals with such strongly damped phonons, it was typically a factor of 1.4 from the measured value, and mostly too low."}, "notes": ["The crystal is taken as perfectly ordered, and any mixing of its elements on one kind of site, as in a solid solution, would usually lower the conductivity, and greatly if their masses differ widely.", "The conductivity is a mean over directions, for the perfect lattice as it is at 0 K, whether or not that survives to this temperature.", "The force constants were fitted to the forces in 100 randomly displaced supercells, with Born charges found by perturbation theory with r²SCAN.", "The strongest bonds set the cubic forces' share, which says little of a loosely held atom.", "The carriers' medians are weighted by the heat that each mode carries, and that of the free path needn't be the product of the other two. These medians follow whichever modes still carry the heat, so more scattering can raise them.", "Branches are counted from the lowest at each wavevector.", "The phonons' mesh has 550 wavevectors, and a listed mode's share of the heat is that of all its equivalent wavevectors together. The modes nearest Γ also stand for the longer waves that the mesh misses, so their shares, and those of the lowest frequencies, depend on the mesh. The four-phonon rates are sampled at random, so the lifetime and share of a mode that is scattered mostly that way can be far off.", "Tunnelling between branches is in the conductivity, and is left out of the shares of the heat and of the medians.", "An element's sites are numbered in the order in which the structure lists them.", "Wavevectors q are in the reciprocal axes of the conventional cell."], "caution": "Some of these results are doubtful; see the notes after them.", "structure": {"cell": {"a": 8.756, "b": 10.628, "c": 5.134}, "sites": [["Ca", "4c", 0, 0.107, 0.25], ["Ca", "8g", 0.2201, 0.3885, 0.25], ["Nb", "4c", 0, 0.6915, 0.25], ["N", "4c", 0, 0.8739, 0.25], ["N", "8g", 0.2033, 0.6175, 0.25]], "relaxed_in": "r²SCAN", "starting_structure": "a calculated one from the Open Quantum Materials Database"}, "values": {"conductivity_W_per_m_K": 3.2, "conductivity_by_axis_W_per_m_K": {"a": 2.7, "b": 3.2, "c": 3.6}, "isotopically_pure_conductivity_W_per_m_K": 3.2, "conductivity_in_100_nm_grains_W_per_m_K": 2.5, "conductivity_by_axis_within_one_100_nm_grain_W_per_m_K": {"a": 2.3, "b": 2.5, "c": 2.7}, "frequency_below_which_heat_is_carried_in_100_nm_grains_cm-1": {"50%": 89, "90%": 273}, "percent_of_heat_by_the_lowest_three_branches_in_100_nm_grains": 50, "lattice_thermal_diffusivity_mm2_per_s": 1.4, "isochoric_heat_capacity_MJ_per_m3_K": 2.3, "heat_carriers": {"median_free_path_nm": 13, "median_speed_km_per_s": 3.6, "median_lifetime_ps": 3.2, "percent_of_heat_capacity_that_carries_half_the_heat": 0.83}, "frequency_below_which_heat_is_carried_cm-1": {"50%": 71, "90%": 228}, "percent_of_heat_by_frequency_cm-1": {"0 to 50": 33, "50 to 100": 35, "100 to 150": 14, "150 to 200": 6, "200 to 250": 3, "250 to 300": 3, "300 to 350": 1, "over 350": 5}, "percent_of_heat_by_branch": {"1": 26, "2": 26, "3": 8, "4": 17, "5": 3, "6": 2, "7 to 42": 19}, "modes_that_carry_the_most_heat": [{"branch": 2, "at": "q = (0, 0, 1/11)", "equivalent_wavevectors": 2, "frequency_cm-1": 24, "speed_km_per_s": 3.9, "lifetime_ps": 76, "percent_of_heat": 4.3}, {"branch": 1, "at": "q = (0, 0, 1/11)", "equivalent_wavevectors": 2, "frequency_cm-1": 24, "speed_km_per_s": 3.9, "lifetime_ps": 74, "percent_of_heat": 4.2}, {"branch": 1, "at": "q = (0, 1/5, 0)", "equivalent_wavevectors": 2, "frequency_cm-1": 25, "speed_km_per_s": 3.9, "lifetime_ps": 61, "percent_of_heat": 3.7}, {"branch": 1, "at": "q = (1/5, 0, 0)", "equivalent_wavevectors": 2, "frequency_cm-1": 30, "speed_km_per_s": 3.8, "lifetime_ps": 34, "percent_of_heat": 2.6}, {"branch": 2, "at": "q = (1/5, 1/5, 0)", "equivalent_wavevectors": 4, "frequency_cm-1": 38, "speed_km_per_s": 3.8, "lifetime_ps": 22, "percent_of_heat": 2.4}, {"branch": 2, "at": "q = (0, 1/5, 0)", "equivalent_wavevectors": 2, "frequency_cm-1": 26, "speed_km_per_s": 4.1, "lifetime_ps": 34, "percent_of_heat": 2.3}, {"branch": 4, "at": "q = (1/5, 1/5, 1/11)", "equivalent_wavevectors": 8, "frequency_cm-1": 77, "speed_km_per_s": 6.3, "lifetime_ps": 4.1, "percent_of_heat": 2.2}, {"branch": 2, "at": "q = (0, 1/5, 1/11)", "equivalent_wavevectors": 4, "frequency_cm-1": 35, "speed_km_per_s": 4.0, "lifetime_ps": 20, "percent_of_heat": 2.2}], "heat_capacity_weighted_anharmonic_linewidth_percent_of_frequency": 4.5, "that_linewidth_without_four_phonon_scattering_percent": 3.0, "cubic_forces_at_classical_thermal_displacements_percent_of_harmonic": 21, "four_phonon_percent_of_heat_carrying_phonons_scattering": 18, "tunnelling_percent_of_conductivity": 15}, "ground_state": {"method": "r²SCAN", "program": "dft", "energy_above_hull_meV_per_atom": 5, "magnetic_order": "none"}, "notes_on_the_results": {"notes": ["The conductivity would be 22% higher without four-phonon scattering, and 1% lower in the relaxation-time approximation.", "Our own correction for the longest sound waves, which phono3py's mesh samples poorly, gives 12% of the conductivity.", "The grains' walls are taken to scatter every phonon. The conductivity in grains includes 0.46 W/(m K) of tunnelling, which was calculated again with the walls' scattering added to the modes' widths. The values by axis within one grain include tunnelling.", "Tunnelling isn't calculated again for the mean values without four-phonon scattering and with one isotope of each element, but is held at 0.46 W/(m K).", "By the fitted force constants, the lowest optical mode at Γ is 35 cm⁻¹, with 73% of its kinetic energy on Ca (59% on Ca2 and 14% on Ca1) and 18% on N (15% on N2); and the lowest mode of the waves that double the cell, at q = (1/2, 1/2, 0), is 60 cm⁻¹, with 59% of its kinetic energy on Ca (41% on Ca2 and 18% on Ca1), 24% on Nb and 16% on N. Under 40 cm⁻¹ the fit can be off by tens of cm⁻¹, and can hide a weak instability. A mode can be low because its atoms are heavy, so these shares needn't show which atom is held most loosely.", "At 600 K its phonons are strongly damped. Heat then also shifts their frequencies, which is left out, and can change the value by a third or more.", "A separate calculation of its harmonic spectrum, by frozen waves, found no imaginary mode at its own wavevectors.", "The remaining notes are on the crystal's structure and ground state.", "At its size, the gap in r²SCAN is typically 20 to 40% too narrow, by our tests, and can be under half the real one."]}, "run_times": {"this_property": ["Drawing of randomly displaced supercells: 2 s on 4 vCPUs (AMD EPYC).", "r²SCAN single point, 92 runs: from 8 s (56 atoms, 6 k-points) to 23 s (70 atoms, 12 k-points) on 16 vCPUs, summing to 22 min.", "r²SCAN single point, 12 runs (42 atoms): from 19 s to 24 s (both of those: 2×2×2 k-mesh) on 4 vCPUs (AMD EPYC), summing to 4.3 min.", "r²SCAN DFPT permittivity and Born charges with their ground state (14 atoms, 90 k-points, 432-point k-mesh for the density and further k-points of its own for the field's response): 2.9 min on 16 vCPUs (AMD EPYC).", "phono3py and FourPhonon, phonon Boltzmann transport with three-phonon scattering and randomly sampled four-phonon processes, after a fit of force constants to given forces (14 atoms, 550 three-phonon q-points): 5.7 min on 16 vCPUs (AMD EPYC).", "Together these used 8.5 vCPU-hours."]}}